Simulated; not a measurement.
{"formula": "K3SbSe4", "space_group": "R3c", "property": "refractive index and optical absorption", "method": {"name": "r²SCAN+rVV10 by independent particles, moved to HSE06's gap, without excitons, local fields, phonons or spin–orbit coupling", "program": "dft", "known_error": "In our tests on 54 crystals with direct gaps over 1.2 eV, it missed the refractive index measured below the gap by 3% on average, while Abbe numbers were about a quarter too high, and absorption near the edge was often only half the measured."}, "notes": ["If p, d or f levels of Sb form a band edge, spin–orbit coupling mixes them, which can brighten a weak or forbidden transition, though not one that parity forbids, and can shrink the spread between polarisations.", "The onsets share the error of HSE06's gap. In our tests on 150 semiconductors to which it gave 1 to 4 eV, HSE06 missed the measured gap by 0.3 eV on average, and was up to about 1 eV too narrow in ionic ones.", "The remaining notes are on the crystal's structure and ground state.", "The gap in r²SCAN+rVV10 is typically 20 to 30% too narrow, by our tests."], "caution": "Some of these results are doubtful; see the notes after them.", "structure": {"cell": {"a": 11.426, "c": 13.335}, "sites": [["K", "18b", 0.0058, 0.4723, 0], ["Sb", "6a", 0, 0, 0.0069], ["Se", "6a", 0, 0, 0.3202], ["Se", "18b", 0.0951, 0.5296, 0.735]], "relaxed_in": "r²SCAN+rVV10", "starting_structure": "a measured one from the Crystallography Open Database"}, "values": {"refractive_index_at_long_wavelengths": 2.19, "electronic_permittivity": 4.79, "refractive_index_at_589_nm": 2.36, "birefringence_at_long_wavelengths": 0.001, "birefringence_at_589_nm": 0.002, "abbe_number": null, "onset_of_direct_absorption_at_1_per_μm_eV": 2.81, "onset_above_band_gap_eV": 0.41, "onset_of_direct_absorption_at_10_per_μm_eV": 3.06, "direct_absorption_at_589_nm_per_μm": 0, "efficiency_of_an_ideal_solar_cell_0.5_μm_thick_by_direct_absorption_percent": 6.8}, "ground_state": {"method": "r²SCAN+rVV10", "program": "dft", "energy_above_hull_meV_per_atom": 0, "magnetic_order": "none"}, "notes_on_the_results": {"notes": ["Every transition is moved up by 0.63 eV, which makes the least direct gap 2.39 eV, as in HSE06. That is also its band gap.", "The transition across r²SCAN+rVV10's least direct gap, at Γ, is forbidden or nearly so: its Kane energy 2|p|²/m is under 0.01 eV. The first transition at that point whose mean Kane energy is 1 eV or more lies 0.57 eV higher.", "Direct absorption that is under 1 per μm, but can still matter in a thick piece, begins at the least direct gap of 2.39 eV.", "Some polarisation reaches 1 per μm at 2.73 eV, and at 2.86 eV all of them do, a spread of 0.13 eV. By axis, it is first reached at 2.86 eV across c and 2.73 eV along c.", "Up to 9 eV, the mean ε₂, smoothed, has peaks of 6.3 at 3.3 eV, 12 at 5.7 eV and 7.3 at 7.7 eV.", "The mean index rises by 0.2020 from 656 to 486 nm, for an Abbe number of 6.8, which doesn't count, since the crystal absorbs at or near those wavelengths.", "Sunlight (AM1.5G) offers 7.6 mA/cm² above the band gap of 2.39 eV, of which a film 500 nm thick on a mirror, with no reflection at its front, absorbs 3.6. With only the radiative loss of a perfect absorber with that gap, a film's efficiency would be 6.8%.", "Spin–orbit coupling, which is left out, narrows the least direct gap by 0.06 eV, and may move the onsets by as much."]}, "run_times": {"this_property": ["HSE06 single point with band energies (16 atoms, 3×3×3 k-mesh, bands at 3 k-points): 38 s on 16 vCPUs (AMD EPYC 9R45).", "r²SCAN+rVV10 single point with independent-particle optics, 2 runs (16 atoms, 54 k-points): 73 s (1 k-point for the optics, 31 empty bands) and 28 min (88 empty bands) on 4 vCPUs (AMD EPYC).", "Together these used 2.1 vCPU-hours."]}}